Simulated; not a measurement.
{"defect": "Mg in place of Al", "place": "2.4 Å from the electrode's outer plane at interface 1", "stack": "amorphous Al₂O₃ between Ru(0001) electrodes", "series": ["Mg in place of the oxide's cation, in a stack of amorphous Al₂O₃ between Ru(0001) electrodes, by its depth", "Impurities in place of the oxide's cation at interface 1, in a stack of amorphous Al₂O₃ between Ru(0001) electrodes, by the element", "Mg in place of the oxide's cation at the interface, for amorphous Al₂O₃ between electrodes, by the electrode"], "model": "The clean cell has 215 atoms and an area of 95 Å², with sides of 9.8 and 9.8 Å. It repeats the electrode and the oxide with no vacuum, so it's a shorted capacitor with two interfaces, whose outer planes of metal are 18.9 Å apart. The electrode is 5 atomic planes of hcp Ru(0001). It has r²SCAN's lattice. The oxide has its exact formula, with no further oxygen for the electrode. So thin a glass lies partly in layers along the electrodes. The learned potential PET-MAD melted the oxide and cooled it over 19 ps to its bulk's density, with springs that kept the electrode whole and the layers from mixing. r²SCAN took the lowest of 3 such stacks, tried 14 local disturbances on it (none of the last round lowered it by over 0.06 eV), and relaxed its atoms and period. It is one model, and a real interface has many structures. A barrier comes from a straight line through the oxide's inner potentials, extended towards the metal, though in a glass they can bend. ", "method": "Plane-wave PAW DFT, with waves that fade out about a cutoff of 510 eV and end at 561, a shifted 2×2×1 k-mesh and 0.2 eV of Gaussian smearing, extrapolated to none. The meta-GGA r²SCAN relaxed all the atoms. The screened hybrid HSE06, the meta-GGA LAK and the GGA PBEsol are single points on its structures. Each functional's last run had a search for lower electronic states, and a free spin unless a note says otherwise. A hybrid gives the oxide the widest gap of these, and is the least suited to the metal. The learned potential PET-MAD relaxed 11 starts at this site. r²SCAN relaxed 3 of the resulting forms. Before r²SCAN's lowest form was chosen, another learned potential relaxed 64 distortions of the best so far, and r²SCAN relaxed 1 of the new forms that it gave. The lattice is the clean stack's. Every formation energy includes r²SCAN's step to a 4×4×1 mesh, which is +0.00 eV. The oxide's band edges are its bulk's in the same functional, lined up by the potential at its inner atoms. A glass's lie in the tails of its bands. The cell is neutral, so any charge on the defect comes from the electrodes, whose Fermi level sets it. Every value is for this cell's 10.5 × 10¹³ defects per cm², with no correction to a lone defect. Inside the oxide that density favours smaller charges, lowers a positive defect's levels and raises a negative one's. No value has vibrations or temperature.", "known_errors": "Against 10 measured barriers for electrons, in stacks with stoichiometric interfaces, HSE06 was 1.34 eV off on average (42% of their size), mostly too low. That failed our check, as it did no better between like cases than predicting no change. Against 8 measured barriers for electrons, in stacks with oxidised interfaces, HSE06 was 0.80 eV off on average (25% of their size), mostly too low. That failed our check, as it did no better between like cases than predicting no change. A defect's shift of the barrier had the measured sign in 9 of 9 cases in HSE06, as a median over sites, though 7 of those medians were under 0.1 eV. No formation energy or size of a shift was checked. Where this model's barriers differ from a real gate's, a defect inside the oxide can take another charge there, and its energy differs by about its charge times that. In r²SCAN, doubling the cell's area (at one k-point) lowered the formation energies of charged defects inside the oxide by 0.07 to 0.21 eV in HfO₂ (four cases, averaging 3.5% of their mean size) and by 0.4 to 0.5 eV in SiO₂ (three, 23%). It moved two in amorphous Al₂O₃ by −0.1 and +0.7 eV, the second of which had rebuilt the small cell's glass, and two at an interface by up to 0.06 eV. A harder search, from other random starts, agreed within 0.02 eV in 22 of 23 sampled cases, and lowered one O vacancy in a glass by 1.4 eV (23%). Both used only PET-MAD. Further starts from another learned potential lowered 5 of 50 cases by over 0.1 eV, by a median of 0.4 eV (19%) and up to 4.8, and the method says whether this case had those. No search annealed, so a lower form can still be missed, above all in a glass.", "notes": ["With a free spin HSE06 makes a false magnet of this electrode (0.30 μB on its average atom), so its values here have no spin."], "conventions": "A formation energy exchanges atoms with hcp Mg and fcc Al. A solid element has its r²SCAN structure and no spin, and a hybrid's energy for a metal is a doubtful zero. Edges and peaks count from the Fermi level, and the near atoms' places from the defect, with z rising through the oxide from interface 1 to 2. The barrier runs from the Fermi level to the oxide's conduction edge. The bands' shift fades towards a far electrode because the two are shorted. The barrier's shift follows that of the bands back to the nearer interface, and a positive one raises the electrode's effective work function. A peak is one in the density of Kohn–Sham states on the oxide's atoms near the defect, between −5 and +2.8 eV, and isn't a charge transition level. An orbital of both spins that lay wholly on those atoms would count as two states.", "the_site_in_the_clean_stack_in_r²SCAN": [{"atom": "Al153", "bonds_angstrom": ["O 1.76", "O 1.85", "O 1.89", "Ru 2.59", "Ru 2.91"], "bader_charge": 2.27}], "formation_energy_eV": {"HSE06": 0.91, "LAK": 0.62, "r²SCAN": 0.76, "PBEsol": 0.8}, "shift_of_that_barrier_eV": {"HSE06": 0.29, "LAK": 0.27, "r²SCAN": 0.27, "PBEsol": 0.25}, "agreement_of_the_functionals": {"formation_energy": "the same sign in all, with a spread of 0.29 eV, or 38% of its mean size", "shift_of_the_barrier": "the same sign in all, with a spread of 0.04 eV, or 15% of its mean size"}, "relaxed_structure": {"r²SCAN": {"bonds_angstrom": {"Mg216": {"O149": 1.9, "O166": 1.97, "O106": 1.99, "Ru74": 2.77, "Ru73": 2.89, "Ru70": 3.1}}, "largest_move_of_a_host_atom_angstrom": {"within 5 Å": 0.26, "beyond": 0.1}, "near_atoms_angstrom": {"Mg216": [0.0, 0.0, 0.0], "O149": [-0.75, 1.71, 0.31], "O166": [1.21, -0.5, 1.47], "O106": [-1.43, -1.14, 0.8], "Ru74": [-0.7, -1.02, -2.48], "Ru73": [0.06, 1.57, -2.43], "Al211": [-0.88, -2.79, 0.6], "Al126": [0.74, 0.32, 2.95], "Ru70": [1.91, -0.36], "Al136": [-2.31, -0.4, 2.14], "Al79": [1.94, 1.45], "O128": [0.94, 0.3], "Al209": [0.21, 3.01, 1.11], "O97": [0.93, 1.99, 2.45], "Al160": [-2.38, 2.45, 0.78], "O185": [-0.98, -0.04, 3.39], "Ru62": [-2.59, 0.95]}}}, "other_minima_without_the_electronic_search": {"r²SCAN": [{"eV_higher": 0.12, "bonded_to": "three O and three Ru"}, {"eV_higher": 0.56, "bonded_to": "three O and three Ru"}]}, "electrons": {"HSE06": {"those_edges_as_the_layer_of_defects_shifts_them_eV": {"valence": -2.79, "conduction": 2.65}, "peaks_that_it_adds_in_that_gap": "none found", "bader_electrons_gained_by_the_electrode": -0.39, "bader_charges": {"Mg216": 1.68, "O149": -1.67, "O166": -1.72, "O106": -1.72, "Ru74": -0.27, "Ru73": -0.05, "Ru70": -0.18}, "their_changes_from_the_clean_stack": {"O149": 0.05, "O166": 0.02, "O106": 0.03, "Ru74": 0.3, "Ru73": 0.0, "Ru70": -0.1}, "shift_of_the_oxide's_bands_eV_by_distance_from_that_interface": {"5 Å": 0.24, "8 Å": 0.15, "10 Å": 0.13, "13 Å": 0.08, "15 Å": 0.03}}, "LAK": {"those_edges_as_the_layer_of_defects_shifts_them_eV": {"valence": -2.22, "conduction": 2.26}, "peaks_that_it_adds_in_that_gap": "none found", "bader_electrons_gained_by_the_electrode": -0.4, "bader_charges": {"Mg216": 1.69, "O149": -1.68, "O166": -1.73, "O106": -1.73, "Ru74": -0.27, "Ru73": -0.06, "Ru70": -0.18}, "their_changes_from_the_clean_stack": {"O149": 0.04, "O166": 0.02, "O106": 0.02, "Ru74": 0.33, "Ru73": -0.01, "Ru70": -0.11}, "spin_on_the_near_atoms_muB": 0.11, "shift_of_the_oxide's_bands_eV_by_distance_from_that_interface": {"5 Å": 0.23, "8 Å": 0.14, "10 Å": 0.12, "13 Å": 0.08, "15 Å": 0.03}}, "r²SCAN": {"those_edges_as_the_layer_of_defects_shifts_them_eV": {"valence": -2.1, "conduction": 2.27}, "peaks_that_it_adds_in_that_gap": "none found", "bader_electrons_gained_by_the_electrode": -0.39, "bader_charges": {"Mg216": 1.7, "O149": -1.67, "O166": -1.72, "O106": -1.73, "Ru74": -0.28, "Ru73": -0.05, "Ru70": -0.19}, "their_changes_from_the_clean_stack": {"O149": 0.05, "O166": 0.02, "O106": 0.03, "Ru74": 0.3, "Ru73": 0.0, "Ru70": -0.11}, "spin_on_the_near_atoms_muB": 0.0, "shift_of_the_oxide's_bands_eV_by_distance_from_that_interface": {"5 Å": 0.23, "8 Å": 0.14, "10 Å": 0.12, "13 Å": 0.08, "15 Å": 0.03}}, "PBEsol": {"oxide_edges_nearest_the_defect_in_the_clean_stack_eV": {"valence": -2.0}, "those_edges_as_the_layer_of_defects_shifts_them_eV": {"valence": -1.79, "conduction": 1.82}, "peaks_that_it_adds_in_that_gap": "none found", "bader_electrons_gained_by_the_electrode": -0.32, "bader_charges": {"Mg216": 1.66, "O166": -1.69, "O106": -1.69, "Ru74": -0.27, "Ru73": -0.05, "Ru70": -0.18}, "their_changes_from_the_clean_stack": {"O149": 0.05, "O166": 0.02, "O106": 0.03, "Ru74": 0.24, "Ru73": 0.0, "Ru70": -0.1}, "spin_on_the_near_atoms_muB": 0.0, "shift_of_the_oxide's_bands_eV_by_distance_from_that_interface": {"5 Å": 0.21, "8 Å": 0.13, "10 Å": 0.11, "13 Å": 0.07, "15 Å": 0.03}}}, "run_times": ["search of the defect's forms with the learned potential PET-MAD (215 atoms): 158 s on 16 vCPUs (AMD EPYC).", "relaxation with r²SCAN, 5 runs (215 atoms): 51 to 514 s each on 16 vCPUs (AMD EPYC, AMD EPYC 9755, Intel Xeon 6975P-C).", "single point with r²SCAN, 4 runs (215 atoms): 232 to 1,805 s each on 16 vCPUs (AMD EPYC, AMD EPYC 9755).", "relaxations with a learned potential, and not DFT (215 atoms): 7 s on one shared H100.", "single point with HSE06 (215 atoms): 897 s on one H200.", "single point with HSE06 (215 atoms): 46 s on one H100.", "single point with HSE06 (215 atoms): 2,945 s on 32 vCPUs (AMD EPYC 9755).", "single point with LAK, 2 runs (215 atoms): 1,353 to 4,053 s each on 16 vCPUs (AMD EPYC, Intel Xeon 6975P-C).", "single point with PBEsol, 2 runs (215 atoms): 260 to 592 s each on 16 vCPUs (AMD EPYC, Intel Xeon 6975P-C)."]}